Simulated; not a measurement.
{"formula": "C13H10ClI2N", "space_group": "C2/c", "property": "relaxed structure and formation energy", "method": {"name": "r²SCAN+rVV10", "program": "dft", "known_error": "On molecular and organic crystals with hydrogen in our tests, none with a Hubbard U, it put 14 formation energies 0.1 eV per atom below their measured enthalpies, and made volumes 5% too small, on average. Its competing phases and elements may have used any of our builds. Put on one zero, their energies agreed within 0.13 meV per atom in nine of ten, but about one magnetic run in fifty ended in another state."}, "notes": ["The values with spin–orbit coupling rest on a further run, with no atom moved. All the others leave it out.", "The hull is built from a list of measured and predicted phases of these elements, in the same method. Most of those were relaxed by a learned potential and then loosely by DFT, which in a few left the potential's cell as it was.", "The formation energy leaves out zero-point energy, which matters with so much hydrogen, and in our tests those of compounds rich in N–H bonds lay 0.06 to 0.19 eV per atom below their measured enthalpies.", "The cohesive energy is relative to free atoms, and not to free molecules.", "An organic compound can lie far above the hull and still keep, since its bonds change only over high barriers.", "The groups are judged by their atoms' distances, and leave out bonds to metals.", "A label such as C1 counts that element's sites, in the structure's order.", "The formation energy is relative to graphite, H₂ molecules, N₂ molecules, solid I₂ and Cl₂ molecules.", "Our list of phases has no other structure of this formula, so none was compared.", "With spin–orbit coupling a gap in r²SCAN+rVV10 is usually too narrow, so it needn't be nearer the real one than the gap without."], "caution": "Some of these results are doubtful; see the notes after them.", "structure": {"cell": {"a": 10.072, "b": 17.992, "c": 8.808, "beta": 122.33}, "sites": [["C", "4e", 0, 0.0606, 0.25], ["C", "8f", 0.1067, 0.0225, 0.4067], ["C", "8f", 0.107, 0.0569, 0.9027], ["C", "8f", 0.1788, 0.4401, 0.791], ["C", "8f", 0.1796, 0.4814, 0.2828], ["C", "8f", 0.2163, 0.0592, 0.5692], ["C", "8f", 0.217, 0.0977, 0.055], ["H", "4e", 0, 0.1209, 0.25], ["H", "4e", 0, 0.8496, 0.25], ["H", "8f", 0.0942, 0.4084, 0.6739], ["H", "8f", 0.096, 0.453, 0.159], ["H", "8f", 0.2154, 0.1195, 0.5727], ["H", "8f", 0.2193, 0.1579, 0.0496], ["N", "4e", 0, 0.9077, 0.25], ["I", "8f", 0.0005, 0.2757, 0.092], ["Cl", "4e", 0, 0.7365, 0.25]], "relaxed_in": "r²SCAN+rVV10", "before_relaxation": {"source": "a measured one from the Crystallography Open Database", "space_group": "C2/c", "cell": {"a": 10.288, "b": 17.994, "c": 8.872, "beta": 122.43}, "sites": [["C", "4e", 0, 0.0593, 0.25], ["C", "8f", 0.1058, 0.0218, 0.4054], ["C", "8f", 0.1063, 0.0575, 0.9014], ["C", "8f", 0.1814, 0.4391, 0.7955], ["C", "8f", 0.1822, 0.482, 0.2873], ["C", "8f", 0.2155, 0.0583, 0.5674], ["C", "8f", 0.2156, 0.0982, 0.0529], ["H", "4e", 0, 0.1121, 0.25], ["H", "4e", 0, 0.8584, 0.25], ["H", "8f", 0.1076, 0.4118, 0.6931], ["H", "8f", 0.1104, 0.4573, 0.1792], ["H", "8f", 0.217, 0.111, 0.5738], ["H", "8f", 0.2174, 0.1509, 0.0492], ["N", "4e", 0, 0.9074, 0.25], ["I", "8f", 0.0001, 0.2751, 0.0952], ["Cl", "4e", 0, 0.7374, 0.25]]}}, "values": {"formation_energy_eV_per_atom": -0.071, "energy_above_hull_meV_per_atom": 158, "cohesive_energy_eV_per_atom": 4.98, "band_gap_eV": 1.54, "gap_is_direct": false, "least_direct_gap_eV": 1.59, "density_g_per_cm3": 2.31, "volume_Å3_per_atom": 12.49, "magnetic_order": "none", "formation_energy_with_spin_orbit_eV_per_atom": -0.07, "band_gap_with_spin_orbit_eV": 1.35, "least_direct_gap_with_spin_orbit_eV": 1.41, "covalent_groups_of_non_metals_per_formula_unit": {"C13H10N": 1, "I2": 1}, "dimensions_of_bonding": 0, "is_polar": false, "nearest_neighbours_Å": {"H–N": 1.04, "C–H": 1.08, "C–N": 1.35, "C–C": 1.37, "H–Cl": 2.04, "I–I": 2.79}, "neighbours": {"C1, C4, C5, C6 and C7": "1 H at 1.08 to 1.09 Å and 2 C at 1.37 to 1.42 Å (C–C–C 119 to 122°)", "C2": "3 C (1 at 1.39, 1 at 1.42 and 1 at 1.43 Å)", "C3": "1 N at 1.35 Å and 2 C at 1.41 and 1.43 Å", "H1, H3, H4, H5 and H6": "1 C at 1.08 to 1.09 Å", "H2": "1 N at 1.04 Å, facing 1 Cl at 2.04 Å (N–H···Cl 180°)", "N": "1 H at 1.04 Å and 2 C at 1.35 Å (C–N–C 124°)", "I": "1 I at 2.79 Å and 1 Cl at 3.02 Å (I–I–Cl 176°)", "Cl": "1 H at 2.04 Å (bonded to another atom) and 2 I at 3.02 Å (I–Cl–I 172°)"}, "lowest_mixture_of_other_formulas": [{"formula": "C", "share_of_atoms": 0.426}, {"formula": "CH4", "space_group": "I-43m", "share_of_atoms": 0.278, "formation_energy_eV_per_atom": -0.258, "structure_is_from": "the Materials Project"}, {"formula": "NH4Cl", "space_group": "P-43m", "share_of_atoms": 0.222, "formation_energy_eV_per_atom": -0.706, "structure_is_from": "the Materials Project"}, {"formula": "I2", "share_of_atoms": 0.074}], "energy_above_that_mixture_meV_per_atom": 158}, "measured": ["Measured at 123 K: a = 10.288 Å, b = 17.994 Å, c = 8.872 Å and β = 122.43° (Buist and Kennedy, Crystal Growth & Design, 2014; COD 4512303). The relaxed volume is 2.7% smaller. In the measured cell, the relaxed fractional coordinates put every atom but H within 0.04 Å of its measured place, and every H within 0.18 Å. A measured place of H is often rough, above all where it was found with X-rays, which hardly see H and put it too near the atom that it is bonded to."], "notes_on_the_results": {"notes": ["DFT reaches this structure both by itself and after a learned potential has taken the relaxation's first steps. No distortion of lower symmetry was looked for, except any that an order of spins or orbitals brings, so the crystal may be unstable against one.", "The strongest bonds, judged by their lengths, form separate C₁₃H₁₀N and I₂ groups and single Cl atoms, and the shortest contact between those is H–Cl at 2.04 Å. Between atoms other than H it is I–Cl at 3.02 Å.", "No moments survive from a start with parallel spins.", "The band gap is indirect, from a point near k = (0.75, 0.08, −0.33) to the zone-boundary point k = (0.5, 0.5, 0). At their nearest, the two edges' k-points lie 0.28 Å⁻¹ apart. The least direct gap lies at a point near k = (0.3, 0.05, 0.25). Here k is in the reciprocal axes of the conventional cell.", "In our tests on crystals of molecules, so narrow a gap in r²SCAN+rVV10 was typically 25 to 40% narrower than HSE06's, which may itself be too narrow."]}, "run_times": {"relaxation_and_ground_state": ["The learned potential PET-MAD, first guess at the structure, which DFT may not use (54 atoms): 44 s on 4 vCPUs (AMD EPYC).", "r²SCAN+rVV10 single point, 3 runs (54 atoms): from 12 s (12 k-points) to 31 s (16 k-points, spin-polarised) on 16 vCPUs (Intel Xeon), summing to 69 s.", "r²SCAN+rVV10 relaxation, 5 runs (54 atoms): from 25 s (12 k-points, 8 steps) to 39 s (60 k-points, 2 steps) on 16 vCPUs (Intel Xeon), summing to 2.8 min.", "r²SCAN+rVV10 single point with band energies, 3 runs (54 atoms, 16 k-points): from 33 s (bands at 46 k-points) to 40 s (bands at 34 k-points) on 16 vCPUs (Intel Xeon), summing to 1.8 min.", "r²SCAN+rVV10+SOC single point with band energies, 2 runs (54 atoms, 12 k-points): 45 s (bands at 13 k-points) and 52 s (with a search for the band edges over many further k-points) on 16 vCPUs (Intel Xeon).", "Together these used 2.0 vCPU-hours."]}}